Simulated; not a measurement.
{"formula": "Y2PtSi3", "space_group": "P6/mmm", "property": "relaxed structure and formation energy", "method": {"name": "r²SCAN", "program": "dft", "known_error": "On alloys and other crystals with few anions or none in our tests, it missed measured formation enthalpies by 0.05 eV per atom and volumes by 1.5% on average. Its competing phases and elements may have used any of our builds. Put on one zero, their energies agreed within 0.13 meV per atom in nine of ten, but about one magnetic run in fifty ended in another state."}, "notes": ["A learned potential took the relaxation's first steps, and DFT finished it. No distortion of lower symmetry was looked for, except any that an order of spins or orbitals brings, so the crystal may be unstable against one.", "The values with spin–orbit coupling rest on a further run, with no atom moved. All the others leave it out.", "The hull is built from a list of measured and predicted phases of these elements, in the same method. Most of those were relaxed by a learned potential and then loosely by DFT, which in a few left the potential's cell as it was.", "In our tests the cohesive energies of 22 transition metals missed by 0.4 eV per atom on average, and a compound carries its elements' errors in proportion.", "The states at the Fermi level are averaged over about 0.1 eV.", "A label such as Y1 counts that element's sites, in the structure's order.", "The formation energy is relative to hcp Y (ferromagnetic in r²SCAN, unlike the real metal; the moments lower that metal by about 40 meV per Y atom), fcc Pt and diamond Si."], "values": {"formation_energy_eV_per_atom": -1.089, "energy_above_hull_meV_per_atom": 0, "cohesive_energy_eV_per_atom": 5.74, "band_gap_eV": 0.0, "states_at_fermi_level_per_eV_per_atom": 0.36, "unenhanced_sommerfeld_coefficient_mJ_per_K2_per_mol_of_atoms": 0.85, "density_g_per_cm3": 6.49, "volume_Å3_per_atom": 19.5, "magnetic_order": "none", "formation_energy_with_spin_orbit_eV_per_atom": -1.084, "band_gap_with_spin_orbit_eV": 0.0, "states_at_fermi_level_with_spin_orbit_per_eV_per_atom": 0.36, "dimensions_of_bonding": 3, "is_polar": false, "nearest_neighbours_Å": {"Si–Si": 2.33, "Pt–Si": 2.35, "Y–Si": 3.11, "Y–Pt": 3.12}, "neighbours": {"Y1": "12 Si at 3.11 Å", "Y2": "4 Pt at 3.12 Å and 8 Si at 3.12 Å", "Pt": "3 Si at 2.35 Å and 6 Y at 3.12 Å", "Si": "2 Si at 2.33 Å, 1 Pt at 2.35 Å and 6 Y (2 at 3.11 and 4 at 3.12 Å)"}, "lowest_mixture_of_other_formulas": [{"formula": "YPtSi2", "space_group": "Cmcm", "share_of_atoms": 0.667, "formation_energy_eV_per_atom": -1.048, "structure_is_by_analogy": true}, {"formula": "YSi", "space_group": "Cmcm", "share_of_atoms": 0.333, "formation_energy_eV_per_atom": -0.9, "structure_is_from": "the Materials Project"}], "energy_above_that_mixture_meV_per_atom": -90}, "structure": {"cell": {"a": 8.098, "c": 4.12}, "sites": [["Y", "1a", 0, 0, 0], ["Y", "3f", 0.5, 0, 0], ["Pt", "2d", "1/3", "2/3", 0.5], ["Si", "6m", 0.166, 0.332, 0.5]], "relaxed_in": "r²SCAN", "before_relaxation": {"source": "a guess, made by putting other elements into another crystal's structure, and relaxing or resizing it with learned potentials", "space_group": "P6/mmm", "cell": {"a": 8.112, "c": 4.071}, "sites": [["Y", "1a", 0, 0, 0], ["Y", "3f", 0.5, 0, 0], ["Pt", "2d", "1/3", "2/3", 0.5], ["Si", "6m", 0.1657, 0.3314, 0.5]]}}, "notes_on_the_results": {"notes": ["Learned potentials relaxed some other structures of this formula and put them higher, and DFT didn't calculate them, so one may still be lower. The nearest is in space group Imm2, and is estimated to lie about 50 meV per atom higher.", "The relaxed crystal is itself among the listed phases, one built by analogy with a form of Y₂PdSi₃.", "No lower state came from starting with parallel spins."]}, "run_times": {"relaxation_and_ground_state": ["The learned potential PET-MAD, first guess at the structure, which DFT may not use (12 atoms): 13 s on 4 vCPUs (AMD EPYC).", "r²SCAN single point, 5 runs (12 atoms): from 8 s (225 k-points, light settings) to 23 s (225 k-points, spin-polarised, light settings) on 4 vCPUs, summing to 83 s.", "r²SCAN relaxation (12 atoms, 225 k-points, 4 steps): 8 s on 16 vCPUs (AMD EPYC).", "r²SCAN single point with band energies (12 atoms, 250 k-points, bands at 98 k-points): 9 s on 16 vCPUs (AMD EPYC).", "r²SCAN single point with density of states (12 atoms, 112 k-points, 896-point k-mesh for the density of states): 15 s on 4 vCPUs (AMD EPYC).", "r²SCAN+SOC single point with density of states (12 atoms, 112 k-points, 896-point k-mesh for the density of states): 20 s on 16 vCPUs (AMD EPYC).", "Together these used 17 vCPU-minutes."]}}